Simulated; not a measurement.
{"formula": "Mn2SiB2", "space_group": "Cmmm", "property": "optical response and colour of a metal", "method": {"name": "r²SCAN", "program": "dft", "known_error": "In our tests on 21 metals, its reflectance near 633 nm missed the measured one by 4 percentage points in the median, but by 19 to 28 in copper, TiN and AuAl₂, and in an earlier test by 38 in VN."}, "notes": ["The spectrum is that of independent particles, without local fields or spin–orbit coupling. The free electrons' damping isn't calculated, but taken as 0.1 eV. The transitions between bands are smeared by 0.1 eV, and their lifetimes, which would smooth peaks and dips, are left out.", "A reflectance is a flat surface's at normal incidence, and the colour is that of its mirror reflection in daylight. They and ε are means over polarisations. The film is free-standing and has that mean ε, and the sunlight is AM1.5G. The sphere is far smaller than the wavelength, and a value for a range is a mean over photon energy.", "These are the figures of the magnetic order that is given, and can change much with that order. The plasma energy and colour can be far off if the moments are false.", "The lowest plasmon is taken as the first energy at which ε₁ rises through zero with an ε₂ under 2, or under 5 if that zero is sharp. The strongest peak of energy loss can lie far higher. Over 8 eV ε₁ often grazes zero, so the plasmon can be many eV wide, and another zero could have counted. Its energy hasn't been tested against measurement.", "The remaining notes are on the crystal's structure and ground state.", "r²SCAN can give a metal moments that are too large, or that the real one lacks, and can choose the wrong order."], "values": {"unscreened_plasma_energy_of_free_electrons_eV": 2.67, "least_unscreened_plasma_energy_over_polarisations_eV": 2.6, "polarisation_of_plasmon_and_onset": "none, as they are those of the mean ε", "lowest_plasmon_eV": 23.68, "interband_onset_eV": null, "reflectance_percent": {"450 nm": 45, "550 nm": 51, "633 nm": 52, "650 nm": 52}, "permittivity_at_633_nm": {"ε1": 4.2, "ε2": 20}, "interband_ε2": {"0.5 eV": 66, "0.75 eV": 52, "1 eV": 32, "1.25 eV": 25, "1.5 eV": 24, "2 eV": 20, "3 eV": 12, "5 eV": 9.7}, "colour_CIELAB": {"L*": 76, "a*": -1, "b*": 6, "C*": 6}, "sunlight_absorbed_by_an_opaque_piece_percent": 46, "daylight_through_a_10_nm_film_percent": 24, "width_of_hyperbolic_range_eV": 0.0, "absorption_of_a_small_sphere_in_water_um2_per_um3": {"400 to 700 nm": 15, "700 to 1350 nm": 5.2}, "mean_interband_ε2_from_800_to_2500_nm": 38}, "structure": {"cell": {"a": 2.98, "b": 10.294, "c": 2.963}, "sites": [["Mn", "4i", 0, 0.1357, 0], ["Si", "2c", 0.5, 0, 0.5], ["B", "4j", 0, 0.295, 0.5]], "relaxed_in": "r²SCAN", "starting_structure": "a calculated one from the Open Quantum Materials Database"}, "ground_state": {"method": "r²SCAN", "program": "dft", "energy_above_hull_meV_per_atom": 77, "magnetic_order": "antiferromagnetic"}, "notes_on_the_results": {"notes": ["The DFT code found the electrons' ground state again for the spectrum, with its own PAW datasets, at the structure that an earlier build had relaxed. The spectrum's ε₁ includes, at each photon energy, the part from the empty bands above those that are summed, and from the atoms' cores where their datasets allow that.", "The free electrons' plasma energy is 2.67 eV (2.7 along a, 2.7 along b and 2.6 along c). The mean ε₁ first rises through zero at 0.43 eV, but with an ε₂ of 79 that is too damped to count as a plasmon. The lowest zero that is sharp, or has little loss, is the plasmon at 23.68 eV.", "The mean ε₂ of the transitions between bands is already over 1 at 0.3 eV, the lowest energy that is looked at, so no onset is given. A clear window, in which it stays under 1 just above the plasmon, is looked for only where the plasmon lies under 5 eV.", "At 633 nm, by axis, ε is 6.9 + 22i along a, −2.0 + 16i along b and 7.9 + 23i along c.", "The absorption of a small sphere of it in water has no strong, clear peak between 0.5 and 5 eV, but rises to 35 μm² per μm³ by 5 eV. The sphere's plasmon needs ε₁ near −3.5 and a small ε₂.", "From 0.93 eV to 2.36 eV, ε₁ is negative for one polarisation and positive for another, and that is the widest of several such stretches. But to count as hyperbolic it has to be larger in size than ε₂ in both, and no such range is 0.05 eV wide. Within that stretch it comes nearest at 1.10 eV, where ε is −0.12 + 25i along a, −7.6 + 32i along b and 6.3 + 26i along c."]}, "run_times": {"this_property": ["r²SCAN single point with independent-particle optics (10 atoms, 1,120 k-points, 54 empty bands, k·p interpolation between 560 of the k-points, spin-polarised): 53 s on 16 vCPUs (Intel Xeon)."]}}